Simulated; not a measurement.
{"property": "XPS core-level shifts at a defect", "host": "β-Si₃N₄", "formula": "Si3N4", "space_group": "P6_3/m", "defect": "Hf on a site of Si next to Hf on a site of Si", "symbol": "Hf_Si–Hf_Si(-2)", "charge": -2, "series": ["Core-level shifts of Hf in β-Si₃N₄", "Core-level shifts of the host's atoms around a guest on a site of Si next to Hf on a site of Si in β-Si₃N₄"], "method": "Every value is calculated by DFT, and not measured, in the plane-wave PAW program VASP 6.6.1. The cell has 168 sites, on a lattice from r²SCAN in our DFT code, with one mean-value k-point, a cutoff of 410 eV and the PAW files Hf_sv_GW, N and Si_GW. The start is the lowest state of this charge in an earlier search of many sites, shapes and spins, in r²SCAN and HSE06. Its relaxation is in the meta-GGA r²SCAN, as a closed shell. That state's bonds, charges and core levels are used to choose at most three atoms, within 5.5 Å of the defect. On that structure, r²SCAN, the screened hybrid HSE06 and the GGA PBEsol give each one's binding energy as the difference of two total energies (ΔSCF), without and with a whole core hole. Its electron leaves the cell, the valence electrons relax, and the atoms and the other core electrons are held. The hole has no spin, and there is no spin–orbit coupling. Such an energy holds a constant of the PAW file, so only its shift is given, from a reference in the same supercell. Our own code aligns each cell with the perfect one by its far atoms' core levels, and takes out the potential of a charged defect's images, as Kumagai and Oba's point charges (Phys. Rev. B 89, 195205) in the crystal's calculated static permittivity. Bader charges are from critic2, with the smooth valence density summed in the whole density's basins, so they can differ from all-electron ones. The warm-ups start from neutral atoms' density, which in a charged cell draws a harmless warning from VASP's mixer (BRMIX).", "definitions": "A positive shift is to a higher binding energy. It's that between two peaks of one sample, with one Fermi level, in the limit of few defects. A defect that moves the Fermi level also moves all the peaks together, which isn't counted. A charged defect's own potential is counted, with no screening by free carriers or by a nearby defect of the other sign. The initial-state part is from the Kohn–Sham core level in the ground state, and the screening part is the rest, which is negative where the electrons screen the hole better than at the reference. The final state is the one that an SCF with a closed shell reached, and there are no satellites, widths or intensities. Few atoms lie beside a dilute defect, so a shift doesn't show that its peak could be seen. A small v is a vacancy.", "lab_check": "This method missed its lab check, whose mark was a mean miss of 25%. On 36 shifts of a host's atom with one or two known bonds changed, r²SCAN's mean miss was 0.63 eV, or 56% of the measured shifts' mean size (59% in HSE06 and 52% in PBEsol). Of the 34 that were measured at 0.3 eV or more, it gave 33 the right sign and 1 almost no shift, but it gave the smaller shift of Si–H in silicon the wrong sign. All are lines of O, C, Si, Ge or As, so no metal's line was checked, and none was measured at a lone defect in a bulk crystal. They are of the same bond at a surface, at an interface or in a film, where its strain, screening and charge differ. Our shift was too large in 13 of the 14 where our defect was charged (mostly O–H), and too small in 15 of the 22 where it was neutral. On 6 shifts between two forms of a guest, mostly in heavily doped or implanted samples, r²SCAN's mean miss was 2.55 eV (89%), with every sign right. Most of that miss is from two shifts in SiO₂ between forms of opposite charge, which it made about 2.5 times too large.", "known_error": "In our tests in r²SCAN, a cell about twice as large moved 35 shifts at 16 charged defects by a mean 0.02 eV (1.5% of their mean size) and at most 0.08, and 12 shifts at 6 neutral ones by a mean 0.04 eV (6%) and at most 0.15, at a deep defect in silicon. A cutoff of 600 eV with harder PAW files for the light elements moved 20 shifts by a mean 0.01 eV (0.7%). Like atoms' core levels in the perfect cells differ by up to 0.04 eV, and mostly by under 0.01, so a shift of under 0.1 eV means little. Searching 61 defects again, with three times the random moves, found a lower state at 7 of their 183 stable charges (4%).", "notes": ["In our tests on a few gas molecules, this PAW file for Hf, with its frozen core, made Hf 4f shifts from the HfO₂ molecule's line about 0.3 eV (19%) larger than all-electron ΔSCF's in PySCF."], "lines": [{"line": "Hf 4f", "atom": "Hf1", "which": "the defect's own Hf", "neighbours_in_r²SCAN": "5 N at 1.99 to 2.75 Å", "Bader_charge_in_r²SCAN_e": 2.11, "against": "the line of Hf_Si(0) in the same crystal", "shift_eV": {"r²SCAN": -1.9, "HSE06": -1.94, "PBEsol": -1.78}, "agreement_between_methods": "The three methods agree on the sign. They span 0.16 eV, or 9% of their mean size.", "parts_in_r²SCAN_eV": {"initial_state": -1.66, "screening": -0.24}, "alignment_and_images_included_in_r²SCAN_eV": -0.75, "reference_sites_in_r²SCAN": [{"neighbours": "5 N at 1.98 to 2.85 Å", "Bader_charge_e": 2.3}]}, {"line": "Hf 4f", "atom": "Hf2", "which": "the defect's own Hf", "neighbours_in_r²SCAN": "5 N at 1.99 to 2.90 Å", "Bader_charge_in_r²SCAN_e": 2.13, "against": "the line of Hf_Si(0) in the same crystal", "shift_eV": {"r²SCAN": -2.07, "HSE06": -2.1, "PBEsol": -1.95}, "agreement_between_methods": "The three methods agree on the sign. They span 0.15 eV, or 7% of their mean size.", "parts_in_r²SCAN_eV": {"initial_state": -1.82, "screening": -0.25}, "alignment_and_images_included_in_r²SCAN_eV": -0.75, "reference_sites_in_r²SCAN": [{"neighbours": "5 N at 1.98 to 2.85 Å", "Bader_charge_e": 2.3}]}, {"line": "N 1s", "atom": "N3", "which": "the N whose bonds the defect changes most, or one of several such, which is on or near a site of its own, 2.0 Å from the nearest part of the defect", "neighbours_in_r²SCAN": "1 Si at 1.63 Å and 2 Hf at 1.99 to 2.00 Å", "Bader_charge_in_r²SCAN_e": -1.92, "against": "the line of N on the same kind of site in the perfect crystal", "shift_eV": {"r²SCAN": -2.96, "HSE06": -2.95, "PBEsol": -2.8}, "shift_from_the_mean_line_of_all_its_sites_eV": {"r²SCAN": -2.86, "HSE06": -2.85, "PBEsol": -2.71}, "agreement_between_methods": "The three methods agree on the sign. They span 0.16 eV, or 6% of their mean size.", "parts_in_r²SCAN_eV": {"initial_state": -2.46, "screening": -0.5}, "alignment_and_images_included_in_r²SCAN_eV": -0.68, "reference_sites_in_r²SCAN": [{"is_this_atom's": true, "share": 0.75, "neighbours": "3 Si at 1.73 to 1.74 Å", "Bader_charge_e": -2.31, "shift_from_the_mean_eV": 0.1}, {"share": 0.25, "neighbours": "3 Si at 1.73 Å", "Bader_charge_e": -2.31, "shift_from_the_mean_eV": -0.3}]}], "structure_in_r²SCAN": {"shape": "One Hf lies 0.32 Å from a 4-fold site of Si, with 5 N at 1.99 to 2.75 Å. One Hf lies 0.30 Å from a 4-fold site of Si, with 5 N at 1.99 to 2.90 Å. Those two atoms are 3.01 Å apart. Of the host's other atoms, these have drawn together: Si–N from 3.11 to 2.08 Å.", "largest_force_eV_per_Å": 0.02, "triplet_above_the_closed_shell_at_this_structure_and_k_point_eV": 1.53, "nearest_and_most_shifted_atoms": {"columns": "atom, x, y and z (Å from the defect's middle), Bader charge (e), and initial-state shift (eV; Hf 4f, N 1s and Si 2p) from its own site in the perfect crystal, or for one of the defect's own atoms from its reference", "rows": ["Hf1 1.072 0.810 -0.682 +2.11 -1.66", "Hf2 -1.072 -0.810 0.682 +2.13 -1.82", "N3 -0.447 -0.393 -1.166 -1.92 -2.46", "N4 2.481 -0.591 -0.860 -2.12 -1.53", "N5 -0.330 -0.487 2.525 -2.16 -2.47", "N6 -2.991 -0.128 0.637 -2.15 -1.29", "N7 -1.566 -2.812 0.624 -2.17 -1.57", "N8 0.866 1.715 -2.538 -2.18 -1.92", "N9 1.531 1.999 0.971 -2.20 -1.93", "Si10 0.870 0.638 2.008 +2.29 -1.90", "N11 3.574 1.932 -0.849 -2.31 -0.50", "N12 1.194 -2.621 0.626 -2.32 -0.44", "Si13 3.954 0.219 -0.839 +3.08 -0.88", "Si14 0.773 3.489 0.703 +3.06 -1.14", "Si15 -1.351 -0.948 3.713 +3.08 -1.49", "Si16 -0.169 -3.728 0.631 +3.08 -0.91", "Si17 -1.352 -0.923 -2.419 +3.08 -1.54"]}, "references": {"Hf_Si(0)": "One Hf lies on a 4-fold site of Si, with 5 N at 1.98 to 2.85 Å."}, "primitive_cell_Å": ["0.0000 0.0000 -2.9061", "3.8027 -6.5865 0.0000", "-7.6055 0.0000 0.0000"], "supercell_matrix": [[0, 2, 1], [0, 1, -1], [-4, -1, 0]], "nearest_image_Å": 13.2}, "run_times": ["r²SCAN relaxation in VASP, with core levels and a triplet's single point, 2 runs (168 atoms): 580 to 827 s each on 16 vCPUs (AMD EPYC, Intel Xeon).", "r²SCAN relaxation of the perfect cell in VASP, with core levels and Bader charges (168 atoms): 447 s on 16 vCPUs (AMD EPYC).", "r²SCAN single point in VASP, and its Bader charges in critic2, 3 runs (168 atoms): 250 to 265 s each on 16 vCPUs (AMD EPYC).", "r²SCAN single points without a core hole and with each, in VASP, from a semilocal warm-up, 3 runs (168 atoms): 496 to 740 s each on 16 vCPUs (AMD EPYC).", "HSE06 single point without a core hole, in VASP, from a semilocal warm-up, 3 runs (168 atoms): 684 to 1,294 s each on 16 vCPUs (AMD EPYC, Intel Xeon).", "HSE06 single point with a core hole, in VASP, from a semilocal warm-up, 6 runs (168 atoms): 758 to 1,157 s each on 16 vCPUs (AMD EPYC, Intel Xeon).", "PBEsol single points without a core hole and with each, in VASP, from a semilocal warm-up, 3 runs (168 atoms): 309 to 874 s each on 16 vCPUs (AMD EPYC, Intel Xeon).", "PBEsol single point without a core hole, in VASP, from a semilocal warm-up (168 atoms): 168 s on 16 vCPUs (AMD EPYC)."]}